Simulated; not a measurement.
{"series": "Knocking atoms off bare TiN(100), then modified (added F: 2 in the cell, or 2.8 per nm²), along the normal", "what_changes": "the kicked atoms", "about": "These values are gathered from the members' own records, and the series may have further members that aren't given here. A pair of members is compared in the methods that have both. The methods disagree on it if two put it in opposite orders, each by more than any stated margin, and it's otherwise too close to tell if one is within that margin. Signs are counted likewise. A percentage is null where the mean size is within the margin. Agreement between methods doesn't show that they're right.", "quantities": [{"quantity": "the least kick that takes it off, in eV", "methods_and_checks": ["Molecular dynamics in r²SCAN in VASP, on few k-points, with each threshold found to within 3%. Where surfaces are compared, each has one site, chosen for its few bonds to the host, and beside a foreign atom if any is. It needn't be the easiest site. A group's atoms all get the same velocity, and the threshold for a recoil of just one of them could be quite different. A sample was searched again in other functionals. Three thresholds in r²SCAN were checked against electron-beam damage. A threshold's largest part is the energy to free an atom, which was checked by 24 elements' cohesive energies, without zero-point or spin–orbit terms. In r²SCAN those are a mean of 0.36 eV (6%) off, and the differences between elements 0.51 eV (25%), of which 94% have the right sign. The three thresholds meet the marks that were set beforehand, and those differences miss theirs, of 20%. Neither check has a surface of this sort, so it's unchecked."], "members": [{"member": "F from atom 64, with 1 bond to Ti", "note": "Its own record lists doubts.", "r²SCAN": 6.21, "PBEsol": 6.21, "RPBE": 5.91}, {"member": "TiF from atom 53, with 5 bonds to N", "r²SCAN": 8.3}]}, {"quantity": "the frozen removal energy, in eV", "methods_and_checks": ["In VASP, on few k-points. The energy to take the kicked atoms far away with every atom frozen, theirs and the slab's, as single points on the r²SCAN structure. The slab and the free atoms are each neutral, and each the lowest that a few starting spins led to. The other methods start from r²SCAN's electronic states, and only rVV10 has long-range dispersion. Nothing relaxes, so it's more than a desorption energy. It can't be measured."], "members": [{"member": "F from atom 64, with 1 bond to Ti", "note": "Its own record lists doubts.", "r²SCAN": 6.11, "r²SCAN+rVV10": 6.16, "PBEsol": 6.26, "RPBE": 5.75}, {"member": "TiF from atom 53, with 5 bonds to N", "r²SCAN": 8.25, "r²SCAN+rVV10": 8.6, "PBEsol": 9.22, "RPBE": 7.47}], "agreement": {"margin": 0.1, "all methods": {"on_each_member's_sign": {"agree": 2, "disagree": 0}, "on_each_pair's_order": {"agree": 1, "disagree": 0}}, "r²SCAN+rVV10 against r²SCAN": {"on_each_member's_sign": {"agree": 2, "disagree": 0}, "on_each_pair's_order": {"agree": 1, "disagree": 0}, "mean_difference": 0.2, "mean_absolute_difference_as_percent_of_the_mean_size": 2.8, "mean_absolute_difference_in_changes_between_members_as_percent_of_their_mean_size": 14.0}, "PBEsol against r²SCAN": {"on_each_member's_sign": {"agree": 2, "disagree": 0}, "on_each_pair's_order": {"agree": 1, "disagree": 0}, "mean_difference": 0.56, "mean_absolute_difference_as_percent_of_the_mean_size": 7.8, "mean_absolute_difference_in_changes_between_members_as_percent_of_their_mean_size": 38.3}, "RPBE against r²SCAN": {"on_each_member's_sign": {"agree": 2, "disagree": 0}, "on_each_pair's_order": {"agree": 1, "disagree": 0}, "mean_difference": -0.57, "mean_absolute_difference_as_percent_of_the_mean_size": 7.9, "mean_absolute_difference_in_changes_between_members_as_percent_of_their_mean_size": 19.6}}}]}